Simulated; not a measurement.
{"formula": "LaCe2Ge", "space_group": "P2_1/m", "property": "electric field gradients and quadrupole couplings", "method": {"name": "r²SCAN", "program": "dft", "known_error": "In our tests on 74 crystals, none a known magnet or with a U, 83 quadrupole couplings lay typically 10% from the measured ones, but small ones can be far off, and in four salts with nearly degenerate d orbitals Fe's Mössbauer splittings were mostly 1.6 to 3 times too large."}, "notes": ["The gradients are for atoms at rest. Vzz is the tensor's principal value of largest size. A coupling is the size of eQVzz/h, for the isotope's tabulated quadrupole moment Q (Stone, IAEA, INDC(NDS)-0833, 2021). A site's number counts its element's sites in the structure's order.", "Spin–orbit coupling is left out, which can move the gradients at and beside Ce. In our tests it moved some heavy elements' by next to nothing, and Bi's in Bi₂Se₃ by over half.", "The gradients are those of the magnetic state, whose order, uneven filling of the orbitals or slight distortion can give a site a gradient or an asymmetry that the structure's symmetry forbids. Where it makes a site's atoms differ, the largest is given. An NQR line leaves out the hyperfine field of that order, which would split it.", "The remaining notes are on the crystal's structure and ground state.", "r²SCAN leaves the 4f electron of trivalent Ce at the Fermi level, which can make an insulator a metal. A partly filled 4f shell has several states in r²SCAN, and a calculation can end in one that is up to 0.1 eV per atom above the lowest."], "caution": "Some of these results are doubtful; see the notes after them.", "structure": {"cell": {"a": 4.448, "b": 4.365, "c": 11.474, "beta": 100.09}, "sites": [["La", "2e", 0.2012, 0.25, 0.3941], ["Ce", "2e", 0.5049, 0.25, 0.12], ["Ce", "2e", 0.8853, 0.25, 0.8807], ["Ge", "2e", 0.3196, 0.25, 0.682]], "relaxed_in": "r²SCAN", "starting_structure": "a calculated one from the Alexandria database"}, "values": {"sites": {"La": {"Vzz_1e21_V_per_m2": 5.9, "asymmetry": 0.02, "Vzz_axis": "towards a neighbouring Ge", "isotope": "139La", "quadrupole_coupling_size_MHz": 29.4, "highest_NQR_line_MHz": 6.3}, "Ce1": {"Vzz_1e21_V_per_m2": null}, "Ce2": {"Vzz_1e21_V_per_m2": null}, "Ge": {"Vzz_1e21_V_per_m2": 1.68, "asymmetry": 0.19, "isotope": "73Ge", "quadrupole_coupling_size_MHz": 7.98, "highest_NQR_line_MHz": 1.33}}}, "ground_state": {"method": "r²SCAN", "program": "dft", "energy_above_hull_meV_per_atom": 25, "magnetic_order": "antiferromagnetic"}, "notes_on_the_results": {"notes": ["In 10²¹ V/m², Vzz comes out as −14.2 (asymmetry 0.28) at Ce1 and −16.2 (asymmetry 0.89) at Ce2. That isn't given as a value, since the f shell may be partly filled, and this calculation can't be relied on for which of its orbitals are filled.", "At Ge, a coarser mesh of k-points may change the gradient by up to a quarter, or by 0.04 × 10²¹ V/m² where it is small.", "Where the asymmetry is near 1, Vzz's sign and axis say little.", "The remaining notes are on the crystal's structure and ground state.", "DFT often gives a metal weak moments that the real one lacks, so this one's may not be real."]}, "run_times": {"this_property": ["r²SCAN single point with electric field gradients, 2 runs (16 atoms, spin-polarised): 4.5 min (400 k-points) and 4.8 min (216 k-points) on 16 vCPUs (Intel Xeon)."]}}